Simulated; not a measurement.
{"formula": "Sr2Rh3As2", "space_group": "C2/m", "property": "orbital make-up of the electronic states", "method": {"name": "r²SCAN, with Löwdin's projections of the states", "program": "our DFT code", "known_error": "In our tests on 61 crystals, our DFT code and VASP agreed within 0.05 eV on a centre and 1 point on a share nine times in ten, but another choice of orbitals often changes a share by 10 to 60% of itself, and typically moves a centre by 0.1 eV, or by 0.3 for an early metal's d and 0.7 for a metal's p."}, "notes": ["Our DFT code projects the states on free atoms' orbitals, made orthogonal by Löwdin's method, and our own script averages over energy, so counts and shares are approximate.", "A shell's centre is the mean energy of the middle 80% of its filled states, over all its element's atoms, and its marks are the means around their 10% and 90% points. Its count includes its share of the bonds, so a formally empty shell has one too.", "Energies are from the Fermi level, and states are counted down to −12 eV, or −17 for As 4s and As 4p. A shell may have gaps between its marks, so its centre is a mean and needn't be a level. Weight in a distant band can pull a mark far out, and the centre too.", "Densities of states are of both spins, and are converged to about 5%, except beside narrow peaks and in dips. Those at the Fermi level are averaged over about 0.1 eV, so beside a steep edge they take in its tail.", "The rest of the states lies in shells that aren't named, such as most elements' outer s, or in no orbital, as between the atoms. Most metals' empty p shells aren't projected on, so their neighbours' counts and shares take in part of that weight.", "The empty d shell of Sr is projected on for the shares, and not for the counts.", "The d shell of Sr is wide enough to take in part of the neighbours' states, so its weight at the Fermi level can be too high."], "structure": {"cell": {"a": 11.283, "b": 3.929, "c": 7.25, "beta": 114.84}, "sites": [["Sr", "4i", 0.3762, 0, 0.2387], ["Rh", "2a", 0, 0, 0], ["Rh", "4i", 0.1578, 0, 0.4187], ["As", "4i", 0.3522, 0, 0.7778]], "relaxed_in": "r²SCAN", "starting_structure": "a calculated one from the Alexandria database"}, "values": {"filled_shells": {"Rh 4d": {"electrons_per_atom": 8.6, "centre_eV": -2.18, "lower_mark_eV": -4.6, "upper_mark_eV": -0.7}, "As 4s": {"electrons_per_atom": 1.6, "centre_eV": -11.72, "lower_mark_eV": -12.2, "upper_mark_eV": -7.5}, "As 4p": {"electrons_per_atom": 3.8, "centre_eV": -3.92, "lower_mark_eV": -5.6, "upper_mark_eV": -1.0}}, "states_at_the_fermi_level_per_eV_per_atom": 0.47, "mean_states_per_eV_per_atom_in_ranges_from_the_fermi_level": {"−1.5 to 0 eV": 1.05, "−0.3 to 0 eV": 0.62, "0 to 0.3 eV": 0.4, "0 to 1.5 eV": 0.45}, "shares_at_the_fermi_level_percent": {"Rh 4d": 61, "As 4p": 19, "Sr 4d": 11, "As 4s": 1, "the rest": 8}, "states_at_the_fermi_level_per_eV_per_atom_of_its_element": {"Sr 4d": 0.18, "Rh 4d": 0.67, "As 4s": 0.022, "As 4p": 0.31}}, "ground_state": {"method": "r²SCAN", "program": "our DFT code", "energy_above_hull_meV_per_atom": 123, "magnetic_order": "none"}, "notes_on_the_results": {"notes": ["Within 1.5 eV of the Fermi level the density of states, per eV and atom and averaged over about 0.1 eV, is highest (1.73) at −1.20 eV. It stays above half of that from −2.58 to −0.68 eV, which reaches beyond those 1.5 eV. Within 1.5 eV of the Fermi level it is lowest (0.25) at +0.50 eV."]}, "run_times": {"this_property": ["Our DFT code, r²SCAN single point with density of states, 2 runs (7 atoms, 600 k-points, 3,240-point k-mesh for the density of states): 39 to 81 s each on 16 vCPUs.", "Of these, the runs added for the analysis of the shells (methods run: r²SCAN) used 22 vCPU-minutes.", "Of these, the runs added for the analysis of the Fermi level (methods run: r²SCAN) used 10 vCPU-minutes.", "A calculation may also rest on runs that weren't added for it."]}}